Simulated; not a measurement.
{"film": "Rh", "face": "Rh(100)", "precursor": "Rh(CH2CHCHCH2)Cp", "co_reactants": ["H2"], "abbreviations": {"CpH": "cyclopentadiene, C5H6", "Cp": "cyclopentadienyl, C5H5"}, "about": "A calculated cycle of thermal atomic layer deposition (ALD), in growth on one face of the film itself, so it says nothing of nucleation on another material. Its values are calculated, and use a measurement only where they say so. The precursor and the process may never have been tried, and volatility wasn't calculated. * marks an adsorbed species, (g) a gas and (s) a solid. Formulas show which atoms are joined, and no multiple bonds.", "caveat": "In rev-vdW-DF2's tests of this slab with Cl, CO and an adatom, a finer k-mesh than the energies' moved an energy of adsorption by up to 0.01 eV (0.6%), a wider cell (where the site was the same) by 0.007 eV (0.4%), and more held layers by 0.02 eV (1.1%), where the percentages are of those energies' mean size.", "series": ["Thermal ALD on Rh(100) with H2, in which the metal's precursor changes", "Thermal ALD on Rh(100) from Rh(CH2CHCHCH2)Cp, in which the co-reactant changes", "Thermal ALD from Rh(CH2CHCHCH2)Cp and H2, in which the film or its face changes"], "conditions": "Rh(CH2CHCHCH2)Cp at 10 Pa for 2 s, then H2 at 100 Pa for 10 s, each followed by 5 s in vacuum.", "method": {"slab": "The slab was cut from the crystal at rev-vdW-DF2's lattice (a = 3.811 Å), and is 7.6 Å thick, with its lowest 60% of atoms held. In rev-vdW-DF2 its surface energy is 14% above that of the lowest face that was tried, (111).", "dft": "Plane-wave PAW DFT in our DFT code. Each adsorbed fragment and each step was calculated alone on a slab about 11 to 14 Å wide. Learned potentials proposed poses and paths, and rev-vdW-DF2 gave the structures and the adsorbates' harmonic vibrations. r²SCAN+rVV10, optB88-vdW and RPBE are single points on those. optB88-vdW is close kin to rev-vdW-DF2, so their agreement shows little. RPBE has no dispersion, and can leave a molecule unbound on those structures, which acts as a false barrier to its landing, so its kinetics means little for bulky precursors.", "network": "The steps were listed by rule: the loss of each ligand, the scissions of small fragments, chosen transfers of H and of ligands, and the ways to volatile products. A step outside that list may be faster. A metal complex or silane that any of our cycles doses is taken only in the pose in which it lands, even where a step makes it on the face. Some have a form that is lower by 0.2 to about 2 eV, so such a step can be far too slow. A larger ligand breaks down only by the one or two routes that a rough search with the learned potential PET-MAD found easiest, and takes H in one order. That choice matters: for one Ru precursor, adding other cycles' carbon fragments cut the growth 7 to 600 times, and the precursor's own deposition thousands of times.", "rates": "Harmonic transition-state theory, on the adsorbates' own modes less a saddle's lowest, with those under 50 cm⁻¹ raised to that, and ideal gases with their full entropy. There's no tunnelling, and equivalent paths count once. Diffusion and a molecule's landing in its adsorbed state are assumed to have no barrier. An atom joins or leaves a solid, with no barrier, as a bare adatom. On a flat face a lone one usually lies well above the solid, so the last ligand may leave more easily at a real step or island. A metal atom can also do so with one of the face's O, as at a kink, and in a further run with one halogen. Either can give etching, which may or may not be real. Where DFT's layers of a compound film's own elements, or of Al or Zn, gather into islands, atoms also pass straight between those and the solids, which can speed etching as well as growth, though a step's values are a lone adatom's. Other atoms first have to leave theirs.", "simulation": "Our own mean-field rate equations, with 15 sites a nm² and nothing fitted to measurements, ran from the clean face for up to 100 cycles. Residues can go on building up for thousands, so even a growth that isn't marked as still changing may later fall, or stop. By-products never return, one with a metal, Si or B but no C or H leaves no faster than its vapour pressure in that functional allows (where it isn't also a reactant, and the calculated solids and 100 Pa of O2 can make it up; RPBE's is often many powers of ten above the others', and can give false etching), and the face keeps its structure. In a cycle, residues stay on top and block the face, and a solid that their chemical potentials favour is only noted. The precursor was also run by itself, on the steps that all its cycles on this face share, and once more with its metal's carbides, nitrides, oxides and phosphides free to grow and one atomic layer of the film within reach. Any carbon of its own can also become graphite, with no barrier, in a third such run, and in no other. In those three its own O, and its N except on a nitride, are crowded as its other fragments are. No other solid has a surface of its own, so the model can miss the growth of an oxide that ends a real window. The cycles ended sooner only where they repeated exactly, or were very slow to integrate. Any others are marked as still changing if their deposit varied by over 5% plus 0.005 atoms a nm² in the last 30, unless they swing. A swing's mean can depend on the time steps. Bare foreign adatoms that are under 1e-20 a site name no solid, unless the face also holds islands of them, or bare carbon chains.", "crowding": "A fragment's binding weakens as in DFT's layers of it, or of one with the same two or more atoms other than H, and steeply beyond the densest, which a small cell can make too sharp for a large ligand. Any other, and NH3, is raised by the layer's spreading pressure times its van der Waals footprint, and if it's volatile by at most its binding. Any attraction in DFT's layers is left out, unless single atoms gather into islands. A gas with a calculated vapour pressure counts as volatile above 1e-4 Pa, a sharp switch that can itself start or stop the growth. Only this cycle's own layers lend their curves, so another cycle on this face may crowd the same fragment differently. A molecule that may lie on top of the layer takes almost no room, so one that evaporates slowly can pile up past a layer. A metal complex's saddle is raised as its reactants are, and any other by the mean of its two sides. There are no hydrogen bonds between unlike species, so NH3 and H2O are hindered too much. In 5678 of our rev-vdW-DF2 calculations of a fragment or a saddle in a layer of another, made after this rule was chosen, the mean rise was 0.52 eV, and 0.80 eV by this rule, whose mean error was 0.50 eV (77% of the rises' mean size). 40% of those layers were of O, CO, Cl or F, and 75% on pure metals. A full layer can jam, since a step's products need their whole size in it, which can give a false lack of growth. Growth can be very sensitive to those sizes: making one residue 7% smaller cut one cycle's a hundredfold, and giving fragments that differ only in H their own sizes, in place of one, moved some onsets by over 200 K, in several functionals alike. The model also assumes that H crowds only H, that bare metal atoms crowd only each other, that a co-reactant's own O, N, halogen, Si, B, Al or Zn species crowd only each other (but for O beside a halide or oxide precursor), and that all the rest crowd each other. In DFT's layers those groups do crowd each other. The assumption stands in for a real layer's defects and for reactions on top of it, so the groups' amounts can add up to more than a real face holds. One further run has a single group. Where a layer was calculated in two cells, and its lone fragment binds more strongly in the wider one than in the narrower, that gain is left out, as is any smaller repulsion."}, "checks_against_measurements": ["This model missed our pass mark against published processes (70% of each outcome right, and temperatures within 50 K, better than guessing their median and 75% in order). So did an earlier version, whose cases guided its changes. It ran at its own doses, on flat faces, and is fitted to no case, but wasn't built blind to any. Growth counted, self-limited or not, at any temperature that the paper tried, unless one foreign solid stayed favoured. The figures are rev-vdW-DF2's. Its new cases are too few for a pass. Of 6 processes that grew the metal, it grew it in 3, but all of those are just old cases with one more dose. In 6 that grew an oxide or a nitride, it grew no metal, but nothing else either. For 7 precursors, its temperatures of decomposition were a mean 219 K from the published ones (42% of the absolute temperature; +162 K with its sign), or 120 K (23%; +40 K) if their carbon can become graphite, against 85 K for guessing their median. Many of the published ones are only upper bounds, and one is disputed. On the old cases, which are no test of the changes, it grew the metal in 19 of the 24 that did (RPBE in 4, and rev-vdW-DF2 in 2 if every adsorbate crowds every other), and wrongly in 3 of the 11 that didn't. It was off by 78 K (16%; +58 K) in 18 lowest reported temperatures of growth, against 47 K for guessing, and by 267 K (50%; +255 K) in 8 of decomposition, or 126 K (24%; +37 K) with graphite, against 86 K. Temperatures outside 50 to 650 °C count as those ends, and without graphite 9 of the 15 precursors didn't decompose below 650 °C. Most of the processes that grew the metal burn the ligands of Ru, Rh or Ir, and none confirms the model's growth from a chloride, or of a silicide or an aluminide.", "The model also missed our pass mark on published processes for Co, Cu, Ni, Pt, W and four nitrides, with no silicide or aluminide among them. They were listed beforehand, but the model was then changed after runs on closely related cycles, and a few weren't calculated. In rev-vdW-DF2 it grew the metal in 13 of 15 that did (7 if every adsorbate crowds every other, and 4 in RPBE), though two of those were only a Cu precursor's own decomposition. The count stayed at 13 until more of nitrogen's steps were added, which made it 14, but that came after these results had been seen, so the gain is no test. It grew the metal in just 2 of 12 more that had been set aside as poorer tests. It grew a conducting nitride in 2 of 10 that did, and only from 450 °C. Of 28 that gave an oxide, another nitride or nothing, it wrongly grew the conductor in 11 (4 with that crowding), and nothing in 14. With O₂ or O₃ as the only co-reactant, all 12 processes of Co, Cu, Ni and W really gave oxides, but it gave the metal in 7. It was off by a mean 122 K (23% of the absolute temperature; +89 K with its sign) in 11 lowest reported temperatures of growth, most of all on the nitrides, against 79 K for guessing their median. In 11 temperatures of decomposition, many only bounds and none on Cu or Ni, it was off by 264 K (51%; +264 K), or 135 K (26%; +84 K) with graphite, against 66 K. Those figures count as 650 °C the 2 that didn't grow below that, and the 7 that didn't decompose (1 with graphite).", "Against the tabulated enthalpies of 26 whole reactions of 12 precursors (halides, carbonyls and RuO₄), for each molecule of precursor, the mean absolute error was 1.57 eV (47% of the mean size) in rev-vdW-DF2, 1.59 (47%) in r²SCAN+rVV10, 1.94 (57%) in optB88-vdW and 1.76 (52%) in RPBE. Every one was too far uphill in every method, so the methods' spread doesn't show this error. VASP repeated three of them in all but RPBE, and was a further 0.05 to 0.36 eV uphill (2% to 13% of the error). In rev-vdW-DF2, 93 differences between them of over 0.3 eV (5.1 on average) were 15% off, and 95% had the right sign. So rev-vdW-DF2 missed our pass mark (0.5 eV and 15%). For 3 that burn two precursors' ligands, the mean absolute error was 5.53 eV (8.9% of the mean size) in rev-vdW-DF2, 4.46 (7.1%) in r²SCAN+rVV10, 5.67 (9.1%) in optB88-vdW and 4.88 (7.8%) in RPBE. So rev-vdW-DF2 missed our pass mark (the same).", "Against 15 barriers of small molecules on Ru, Rh, Ir and NiAl, derived from measurements (three are those of functionals that match molecular beams, one of them RPBE), the mean absolute error was 0.41 eV (46% of the mean size) in rev-vdW-DF2, 0.50 (55%) in r²SCAN+rVV10, 0.35 (39%) in optB88-vdW and 0.16 (18%) in RPBE. On average rev-vdW-DF2 put the 7 from the gas 0.56 eV (77%) too low, the 5 splittings on the surface 0.29 eV (31%) too low and the 3 recombinations 0.28 eV (22%) too high. In rev-vdW-DF2, 29 differences between them of over 0.2 eV (0.87 on average) were 58% off, and 86% had the right sign. So rev-vdW-DF2 missed our pass mark (0.2 eV and 25%, with differences under 50% off and 85% right in sign). RPBE met it. Trends between faces are barely tested. No measured case had a halogen, a precursor or a large ligand, or was on Mo or a silicide.", "Against 9 binding energies of H, O and small molecules on Ru, Rh and Ir, derived from measurements, the mean absolute error was 0.33 eV (29% of the mean size) in rev-vdW-DF2, 0.49 (43%) in r²SCAN+rVV10, 0.33 (29%) in optB88-vdW and 0.29 (25%) in RPBE. In rev-vdW-DF2, all of them were too strong. RPBE's error is mostly that of NH₃ and two alkanes, which it binds too weakly or not at all. In rev-vdW-DF2, 7 differences between them of over 0.2 eV (0.61 on average) were 25% off, and 100% had the right sign. So rev-vdW-DF2 missed our pass mark (0.2 eV and 25%, with differences under 50% off and 85% right in sign). Trends between faces are barely tested. No measured case had a halogen, a precursor or a large ligand, or was on Mo or a compound."], "this_network": {"fragments": 69, "steps": {"with a saddle": 91, "with no saddle on their lowest proposed path": 1, "with an estimated top": 1}, "layers": 9}, "how_steps_are_given": "Each functional's list is the reaction energy and the barrier (electronic, in eV), and log10 of the rate constant per second at 200, 300 and 400 °C. All are for the bare face, and count from reactants that lie apart, so crowding changes them. A rate is the constant times each reactant's coverage, and a landing's is for one site at its dose's pressure. The bonds and the prefactor are rev-vdW-DF2's, and the prefactor goes with the electronic barrier at 300 °C. The lists of fastest steps rank only scissions, chosen transfers and desorption, and not additions or most other reverse steps, which may be faster.", "cycle": {"simulation": "rev-vdW-DF2's at 350 °C", "outcome": "self-limited growth", "its last cycle's balance for each Rh atom, to two figures, without traces but with side reactions, which an endless supply of gas can make huge": "Rh(CH2CHCHCH2)Cp(g) + 6.5 H2(g) → Rh(s) + 0.17 CpH(g) + 0.57 CH2CHCHCH2(g) + 0.87 C2H4(g) + 0.085 C2H2(g) + 4 CH4(g)", "route": "One closed route along that cycle's net flows, for one unit of Rh. Others run beside it, so its net reaction needn't be the balance.", "net": {"reaction": "Rh(CH2CHCHCH2)Cp(g) + 15/2 H2(g) → Rh(s) + CH2CHCHCH2(g) + 5 CH4(g)", "electronic energy, and free energy at 200, 300 and 400 °C with each gas at 1 bar, in eV": {"rev-vdW-DF2": [-6.13, -4.0, -3.8, -3.56], "r²SCAN+rVV10": [-6.77, -4.65, -4.44, -4.21], "optB88-vdW": [-6.2, -4.07, -3.87, -3.63], "RPBE": [-6.71, -4.58, -4.38, -4.14]}, "agreement": "The functionals agree on the sign at 300 °C, where they differ by up to 0.64 eV, or 16% of its mean size.", "by_other_methods": {"about": "Enthalpy at 298 K, partly from measurement. The gases and the solid's free atoms are in each method, in Gaussians, with rev-vdW-DF2's vibrations. The atoms condense by their elements' measured enthalpies of sublimation (CRC Handbook, 2000), and a compound forms from its elements in rev-vdW-DF2. It has no spin–orbit coupling, whose lowering of a heavy atom would put deposition further downhill. No rate or simulation uses it. Against the tabulated enthalpies of 12 reductions of gaseous halides and oxides by H₂, the mean absolute error was 0.46 eV (20% of the mean size) in ωB97M-V, 0.55 (23%) in ωB97M(2) and 0.35 (15%) in CCSD(T). So ωB97M-V missed our pass mark (0.5 eV and 15%). On the 26 reactions by which the slabs' methods were checked, the mean absolute error was 0.72 eV (21% of the mean size) in ωB97M-V, 0.85 (25%) in ωB97M(2) and 0.32 (9.4%) in CCSD(T). On the 3 that burn ligands, the mean absolute error was 1.68 eV (2.7% of the mean size) in ωB97M-V, 1.68 (2.7%) in ωB97M(2) and 0.32 (2.1%) in CCSD(T) (on the 1 that gave a value). No scored case had Rh or Ir.", "enthalpy_at_25_°C_eV": {"CCSD(T)": -5.36, "ωB97M-V": -5.99, "ωB97M(2)": -5.26}}}, "doses": [{"dose": "Rh(CH2CHCHCH2)Cp", "sum": "Rh(CH2CHCHCH2)Cp(g) → Rh(s) + CH2CHCHCH2(g) + 5/2 H2(g) + 5 C*", "steps": [{"step": "Rh(CH2CHCHCH2)Cp(g) → Rh(CH2CHCHCH2)(Cp)*", "rev-vdW-DF2": [-3.98, 0.0, 3.7, 3.7, 3.7], "r²SCAN+rVV10": [-4.63, 0.0, 3.7, 3.7, 3.7], "optB88-vdW": [-3.82, 0.0, 3.7, 3.7, 3.7], "RPBE": [-1.25, 0.0, 3.7, 3.7, 3.7]}, {"step": "Rh(CH2CHCHCH2)(Cp)* → Rh(Cp)* + CH2CHCHCH2*", "rev-vdW-DF2": [-0.45, 0.67, 5.8, 7.0, 7.9], "r²SCAN+rVV10": [-0.36, 0.67, 5.7, 7.0, 7.9], "optB88-vdW": [-0.63, 0.65, 6.0, 7.2, 8.1], "RPBE": [-1.22, 0.6, 6.6, 7.7, 8.5], "bonds_at_the_saddle": "Rh–C 3.08 Å", "log10_prefactor": 12.9}, {"step": "Rh(Cp)* → Rh* + (Cp)*", "rev-vdW-DF2": [-0.43, 0.63, 5.9, 6.9, 7.6], "r²SCAN+rVV10": [-0.52, 0.53, 6.9, 7.7, 8.3], "optB88-vdW": [-0.39, 0.69, 5.3, 6.4, 7.2], "RPBE": [0.15, 1.29, -1.1, 1.1, 2.7], "bonds_at_the_saddle": "Rh–C 3.10 Å", "log10_prefactor": 12.4}, {"step": "(Cp)* → CHCHCHCHCH*", "rev-vdW-DF2": [0.54, 1.02, 2.1, 3.9, 5.2], "r²SCAN+rVV10": [0.43, 1.01, 2.1, 3.9, 5.2], "optB88-vdW": [0.61, 1.06, 1.7, 3.6, 4.9], "RPBE": [0.67, 1.07, 1.6, 3.5, 4.8], "bonds_at_the_saddle": "C–C 2.03 Å", "log10_prefactor": 12.8}, {"step": "CHCHCHCHCH* → CHCHCCHCH* + H*", "rev-vdW-DF2": [-0.42, 0.14, 12.4, 12.6, 12.7], "r²SCAN+rVV10": [-0.47, 0.14, 12.5, 12.6, 12.7], "optB88-vdW": [-0.42, 0.17, 12.1, 12.3, 12.5], "RPBE": [-0.39, 0.18, 12.0, 12.2, 12.4], "bonds_at_the_saddle": "C–H 1.53 Å", "log10_prefactor": 13.8}, {"step": "CHCHCCHCH* → CHCHCCHC* + H*", "rev-vdW-DF2": [0.38, 0.99, 3.9, 5.5, 6.7], "r²SCAN+rVV10": [0.3, 0.96, 4.2, 5.8, 6.9], "optB88-vdW": [0.46, 1.07, 3.0, 4.8, 6.1], "RPBE": [0.43, 1.03, 3.4, 5.2, 6.4], "bonds_at_the_saddle": "C–H 1.59 Å", "log10_prefactor": 14.2}, {"step": "CHCHCCHC* → CHCCHC* + CH*", "rev-vdW-DF2": [-0.61, 0.96, 4.0, 5.7, 6.8], "r²SCAN+rVV10": [-0.67, 1.0, 3.6, 5.3, 6.5], "optB88-vdW": [-0.46, 1.14, 2.1, 4.1, 5.5], "RPBE": [-0.57, 1.03, 3.3, 5.1, 6.3], "bonds_at_the_saddle": "C–C 1.71 Å", "log10_prefactor": 14.1}, {"step": "CH2CHCHCH2* → CH2CHCHCH2(g)", "rev-vdW-DF2": [2.72, 2.72, -10.7, -5.7, -2.3], "r²SCAN+rVV10": [3.12, 3.12, -15.0, -9.3, -5.3], "optB88-vdW": [2.64, 2.64, -9.8, -5.0, -1.7], "RPBE": [1.38, 1.38, 3.5, 6.0, 7.7], "log10_prefactor": 18.2}, {"step": "CHCCHC* → CHCCH* + C*", "rev-vdW-DF2": [-0.34, 0.83, 4.8, 6.3, 7.3], "r²SCAN+rVV10": [-0.46, 0.79, 5.1, 6.6, 7.6], "optB88-vdW": [-0.3, 0.9, 4.0, 5.6, 6.8], "RPBE": [-0.29, 0.9, 4.0, 5.6, 6.8], "bonds_at_the_saddle": "C–C 1.89 Å", "log10_prefactor": 13.5}, {"step": "CHCCH* → CHC* + CH*", "rev-vdW-DF2": [-0.73, 0.86, 4.3, 5.8, 6.9], "r²SCAN+rVV10": [-0.85, 0.86, 4.3, 5.8, 6.9], "optB88-vdW": [-0.63, 0.95, 3.4, 5.1, 6.3], "RPBE": [-0.68, 0.93, 3.6, 5.2, 6.4], "bonds_at_the_saddle": "C–C 1.79 Å", "log10_prefactor": 13.4}, {"step": "CHC* → C2* + H*", "rev-vdW-DF2": [0.84, 1.5, -1.5, 1.1, 2.9], "r²SCAN+rVV10": [0.73, 1.49, -1.4, 1.2, 3.0], "optB88-vdW": [0.82, 1.49, -1.4, 1.1, 3.0], "RPBE": [0.9, 1.55, -2.1, 0.6, 2.5], "bonds_at_the_saddle": "C–H 1.63 Å", "log10_prefactor": 14.3}, {"step": "C2* → 2 C*", "rev-vdW-DF2": [-1.88, 0.79, 4.3, 5.7, 6.7], "r²SCAN+rVV10": [-2.01, 0.79, 4.3, 5.7, 6.7], "optB88-vdW": [-1.68, 0.91, 3.0, 4.6, 5.8], "RPBE": [-1.75, 0.85, 3.7, 5.2, 6.3], "bonds_at_the_saddle": "C–C 1.80 Å", "log10_prefactor": 12.7}, {"step": "CH* → C* + H*", "times": "2", "rev-vdW-DF2": [-0.2, 0.64, 7.6, 8.6, 9.3], "r²SCAN+rVV10": [-0.31, 0.61, 8.0, 9.0, 9.6], "optB88-vdW": [-0.14, 0.74, 6.7, 7.8, 8.7], "RPBE": [-0.11, 0.73, 6.7, 7.9, 8.7], "bonds_at_the_saddle": "C–H 1.39 Å", "log10_prefactor": 14.3}, {"step": "2 H* → H2*, with no saddle by assumption", "times": "5/2", "note": "Many starts of H2* fell apart as they relaxed on the learned potential PET-MAD, so the simulation lets it split and rejoin with no saddle, beside any path that has one. DFT didn't test that.", "reaction_energy_eV": {"rev-vdW-DF2": 0.99, "r²SCAN+rVV10": 1.2, "optB88-vdW": 0.89, "RPBE": 0.8}}, {"step": "H2* → H2(g)", "times": "5/2", "rev-vdW-DF2": [0.05, 0.05, 11.3, 11.2, 11.2], "r²SCAN+rVV10": [0.08, 0.08, 11.0, 11.0, 11.0], "optB88-vdW": [0.07, 0.07, 11.1, 11.1, 11.1], "RPBE": [-0.05, 0.0, 12.4, 12.1, 11.9], "log10_prefactor": 11.7}, {"step": "Rh* → Rh(s)", "reaction_energy_eV": {"rev-vdW-DF2": -0.83, "r²SCAN+rVV10": -0.84, "optB88-vdW": -0.76, "RPBE": -0.67}}]}, {"dose": "H2", "sum": "10 H2(g) + 5 C* → 5 CH4(g)", "steps": [{"step": "H2(g) → H2*", "times": "10", "rev-vdW-DF2": [-0.05, 0.0, 5.8, 5.7, 5.7], "r²SCAN+rVV10": [-0.08, 0.0, 5.8, 5.7, 5.7], "optB88-vdW": [-0.07, 0.0, 5.8, 5.7, 5.7], "RPBE": [0.05, 0.05, 5.8, 5.7, 5.7]}, {"step": "H2* → 2 H*, with no saddle by assumption", "times": "10", "note": "Many starts of H2* fell apart as they relaxed on the learned potential PET-MAD, so the simulation lets it split and rejoin with no saddle, beside any path that has one. DFT didn't test that.", "reaction_energy_eV": {"rev-vdW-DF2": -0.99, "r²SCAN+rVV10": -1.2, "optB88-vdW": -0.89, "RPBE": -0.8}}, {"step": "C* + H* → CH*", "times": "5", "rev-vdW-DF2": [0.2, 0.85, 4.3, 5.8, 6.9], "r²SCAN+rVV10": [0.31, 0.92, 3.6, 5.2, 6.4], "optB88-vdW": [0.14, 0.87, 4.0, 5.6, 6.7], "RPBE": [0.11, 0.84, 4.4, 5.9, 7.0], "bonds_at_the_saddle": "C–H 1.39 Å", "log10_prefactor": 13.3}, {"step": "CH* + H* → CH2*", "times": "5", "rev-vdW-DF2": [0.77, 0.79, 4.3, 5.9, 7.0], "r²SCAN+rVV10": [0.81, 0.84, 3.8, 5.5, 6.7], "optB88-vdW": [0.76, 0.81, 4.3, 5.8, 6.9], "RPBE": [0.74, 0.77, 4.6, 6.1, 7.2], "bonds_at_the_saddle": "C–H 1.42 Å", "log10_prefactor": 12.8}, {"step": "CH2* + H* → CH3*", "times": "5", "rev-vdW-DF2": [0.22, 0.56, 6.2, 7.5, 8.3], "r²SCAN+rVV10": [0.33, 0.67, 5.1, 6.5, 7.5], "optB88-vdW": [0.08, 0.45, 7.4, 8.4, 9.2], "RPBE": [0.04, 0.42, 7.6, 8.6, 9.3], "bonds_at_the_saddle": "C–H 1.66 Å", "log10_prefactor": 12.4}, {"step": "CH3* + H* → CH4*", "times": "5", "rev-vdW-DF2": [0.12, 0.59, 7.1, 8.3, 9.2], "r²SCAN+rVV10": [0.27, 0.69, 6.1, 7.5, 8.4], "optB88-vdW": [0.0, 0.57, 7.4, 8.5, 9.3], "RPBE": [-0.28, 0.46, 8.5, 9.4, 10.1], "bonds_at_the_saddle": "C–H 1.53 Å", "log10_prefactor": 13.5}, {"step": "CH4* → CH4(g)", "times": "5", "rev-vdW-DF2": [0.15, 0.15, 11.0, 11.2, 11.2], "r²SCAN+rVV10": [0.22, 0.22, 10.3, 10.6, 10.7], "optB88-vdW": [0.2, 0.2, 10.6, 10.8, 10.9], "RPBE": [-0.13, 0.0, 13.0, 13.1, 13.1], "log10_prefactor": 12.5}]}]}, "competing_reactions": {"fastest_steps_of_each_reactant_and_ligand": {"Rh(CH2CHCHCH2)(Cp)*": [{"step": "Rh(CH2CHCHCH2)(Cp)* → Rh(cyclo[CCHCHCHCH])(CH2CHCHCH2)* + H*", "rev-vdW-DF2": [-0.65, 0.47, 8.6, 9.3, 9.9], "r²SCAN+rVV10": [-0.67, 0.42, 9.1, 9.8, 10.2], "optB88-vdW": [-0.7, 0.51, 8.1, 8.9, 9.5], "RPBE": [-0.8, 0.52, 8.1, 8.9, 9.5], "bonds_at_the_saddle": "C–H 1.54 Å", "log10_prefactor": 13.5}, {"step": "Rh(CH2CHCHCH2)(Cp)* → Rh(CH2CHCHCH)(Cp)* + H*", "rev-vdW-DF2": [-0.36, 0.69, 6.1, 7.3, 8.2], "r²SCAN+rVV10": [-0.4, 0.7, 6.1, 7.3, 8.2], "optB88-vdW": [-0.32, 0.72, 5.8, 7.1, 8.0], "RPBE": [-0.17, 0.61, 7.0, 8.0, 8.8], "bonds_at_the_saddle": "C–H 1.57 Å", "log10_prefactor": 13.4}, {"step": "Rh(CH2CHCHCH2)(Cp)* → Rh(Cp)* + CH2CHCHCH2*", "values": "as above"}, {"step": "Rh(CH2CHCHCH2)(Cp)* → Rh(CH2CHCHCH2)Cp(g)", "rev-vdW-DF2": [3.98, 3.98, -25.3, -17.7, -12.4], "r²SCAN+rVV10": [4.63, 4.63, -32.2, -23.4, -17.3], "optB88-vdW": [3.82, 3.82, -23.6, -16.3, -11.2], "RPBE": [1.25, 1.25, 3.8, 6.3, 8.0], "log10_prefactor": 17.3}], "H2*": [{"step": "H2* → 2 H*", "note": "Its lowest proposed path had no saddle. Any further barrier is the height of a pose on that path over the lowest one.", "rev-vdW-DF2": [-0.99, 0.01, 12.6, 12.7, 12.8], "r²SCAN+rVV10": [-1.2, 0.03, 12.4, 12.5, 12.6], "optB88-vdW": [-0.89, 0.01, 12.6, 12.7, 12.8], "RPBE": [-0.8, 0.0, 13.0, 13.1, 13.1], "log10_prefactor": 12.8}, {"step": "H2* → H2(g)", "values": "as above"}], "CH2CHCHCH2*": [{"step": "CH2CHCHCH2* → CH2CHCHCH* + H*", "rev-vdW-DF2": [0.01, 0.51, 8.5, 9.3, 9.8], "r²SCAN+rVV10": [-0.07, 0.48, 8.9, 9.5, 10.0], "optB88-vdW": [0.09, 0.6, 7.5, 8.4, 9.1], "RPBE": [0.16, 0.65, 7.1, 8.0, 8.7], "bonds_at_the_saddle": "C–H 1.62 Å", "log10_prefactor": 13.7}, {"step": "CH2CHCHCH2* → CH2CHCHCH2(g)", "values": "as above"}], "(Cp)*": [{"step": "(Cp)* → CHCHCHCHCH*", "values": "as above"}, {"step": "(Cp)* → cyclo[CCHCHCHCH]* + H*", "rev-vdW-DF2": [0.83, 1.32, 0.3, 2.5, 4.1], "r²SCAN+rVV10": [0.79, 1.3, 0.5, 2.7, 4.2], "optB88-vdW": [0.85, 1.41, -0.7, 1.7, 3.4], "RPBE": [0.87, 1.39, -0.4, 1.9, 3.6], "bonds_at_the_saddle": "C–H 1.68 Å", "log10_prefactor": 14.1}]}, "the_precursor_alone": {"about": "One dose and purge of the precursor on the clean face at 400 °C, in rev-vdW-DF2's simulation.", "gases_given_off_less_taken_up_per_nm2": {"H2(g)": 6.8, "Rh(CH2CHCHCH2)Cp(g)": -1.7, "CH2CHCHCH2(g)": 0.18, "C2H2(g)": 0.085}, "left_on_each_nm2": {"C*": 8.2, "CCHCHCHC*": 1.2}, "one_of_its_routes": "Rh(CH2CHCHCH2)Cp(g) → Rh(s) + CCHCHCHC* + 4 H2(g) + 4 C*", "steps": [{"step": "Rh(CH2CHCHCH2)Cp(g) → Rh(CH2CHCHCH2)(Cp)*", "values": "as above"}, {"step": "Rh(CH2CHCHCH2)(Cp)* → Rh(cyclo[CCHCHCHCH])(CH2CHCHCH2)* + H*", "values": "as above"}, {"step": "Rh(cyclo[CCHCHCHCH])(CH2CHCHCH2)* → Rh(CH2CHCHCH2)* + cyclo[CCHCHCHCH]*", "rev-vdW-DF2": [0.72, 0.82, 3.9, 5.4, 6.5], "r²SCAN+rVV10": [0.73, 0.81, 4.0, 5.5, 6.5], "optB88-vdW": [0.68, 0.83, 3.8, 5.3, 6.4], "RPBE": [0.62, 0.79, 4.2, 5.7, 6.7], "bonds_at_the_saddle": "Rh–C 2.96 Å", "log10_prefactor": 12.6}, {"step": "Rh(CH2CHCHCH2)* → Rh(CH2CHCHCH)* + H*", "rev-vdW-DF2": [-0.05, 0.46, 9.4, 10.1, 10.5], "r²SCAN+rVV10": [-0.14, 0.42, 9.9, 10.4, 10.8], "optB88-vdW": [0.05, 0.55, 8.5, 9.3, 9.8], "RPBE": [0.14, 0.6, 8.0, 8.8, 9.5], "bonds_at_the_saddle": "C–H 1.63 Å", "log10_prefactor": 14.1}, {"step": "cyclo[CCHCHCHCH]* → cyclo[CCCHCHCH]* + H*", "rev-vdW-DF2": [0.1, 0.6, 7.9, 8.9, 9.5], "r²SCAN+rVV10": [0.03, 0.58, 8.0, 9.0, 9.6], "optB88-vdW": [0.14, 0.66, 7.3, 8.3, 9.1], "RPBE": [0.1, 0.61, 7.8, 8.7, 9.4], "bonds_at_the_saddle": "C–H 1.64 Å", "log10_prefactor": 14.1}, {"step": "Rh(CH2CHCHCH)* → Rh* + CH2CHCHCH*", "rev-vdW-DF2": [-0.07, 0.3, 9.1, 9.7, 10.1], "r²SCAN+rVV10": [-0.06, 0.28, 9.3, 9.9, 10.2], "optB88-vdW": [-0.11, 0.3, 9.2, 9.7, 10.1], "RPBE": [-0.01, 0.44, 7.7, 8.5, 9.1], "bonds_at_the_saddle": "Rh–C 3.21 Å", "log10_prefactor": 12.4}, {"step": "cyclo[CCCHCHCH]* → CCHCHCHC*", "rev-vdW-DF2": [-0.73, 0.91, 4.8, 6.5, 7.7], "r²SCAN+rVV10": [-0.91, 0.99, 4.0, 5.8, 7.1], "optB88-vdW": [-0.63, 0.83, 5.7, 7.2, 8.3], "RPBE": [-0.59, 0.69, 7.2, 8.4, 9.3], "bonds_at_the_saddle": "C–C 2.07 Å", "log10_prefactor": 14.5}, {"step": "CH2CHCHCH* → CH2CHCCH* + H*", "rev-vdW-DF2": [-0.34, 0.28, 11.5, 11.7, 12.0], "r²SCAN+rVV10": [-0.44, 0.25, 11.8, 12.0, 12.2], "optB88-vdW": [-0.25, 0.38, 10.4, 10.9, 11.2], "RPBE": [-0.21, 0.38, 10.4, 10.8, 11.2], "bonds_at_the_saddle": "C–H 1.54 Å", "log10_prefactor": 14.2}, {"step": "CH2CHCCH* → CHCHCCH* + H*", "rev-vdW-DF2": [-0.12, 0.36, 10.2, 10.7, 11.1], "r²SCAN+rVV10": [-0.18, 0.34, 10.4, 10.9, 11.2], "optB88-vdW": [-0.07, 0.43, 9.5, 10.2, 10.6], "RPBE": [-0.03, 0.44, 9.4, 10.1, 10.5], "bonds_at_the_saddle": "C–H 1.62 Å", "log10_prefactor": 13.9}, {"step": "CHCHCCH* → CHCCHC* + H*", "rev-vdW-DF2": [0.1, 0.7, 6.9, 8.0, 8.8], "r²SCAN+rVV10": [0.03, 0.67, 7.2, 8.3, 9.1], "optB88-vdW": [0.21, 0.79, 6.0, 7.3, 8.2], "RPBE": [0.15, 0.74, 6.5, 7.7, 8.5], "bonds_at_the_saddle": "C–H 1.58 Å", "log10_prefactor": 14.2}, {"step": "CHCCHC* → CHCCH* + C*", "values": "as above"}, {"step": "CHCCH* → CHC* + CH*", "values": "as above"}, {"step": "CHC* → CH* + C*", "rev-vdW-DF2": [-0.84, 1.13, 1.2, 3.2, 4.6], "r²SCAN+rVV10": [-0.97, 1.11, 1.4, 3.4, 4.8], "optB88-vdW": [-0.72, 1.21, 0.3, 2.5, 4.0], "RPBE": [-0.74, 1.21, 0.4, 2.5, 4.1], "bonds_at_the_saddle": "C–C 1.92 Å", "log10_prefactor": 13.1}, {"step": "CH* → C* + H*", "times": "2", "values": "as above"}, {"step": "2 H* → H2*, with no saddle by assumption", "times": "4", "values": "as above"}, {"step": "H2* → H2(g)", "times": "4", "values": "as above"}, {"step": "Rh* → Rh(s)", "values": "as above"}]}, "by_thermodynamics": {"about": "Each reactant's most favourable overall reaction by itself or with the film, whatever its rate, among the calculated solids and this network's gases, by rev-vdW-DF2's free energy at 300 °C.", "Rh(CH2CHCHCH2)Cp": {"reaction": "Rh(CH2CHCHCH2)Cp(g) → Rh(s) + 25/4 C(s) + 11/4 CH4(g)", "electronic energy, and free energy at 200, 300 and 400 °C with each gas at 1 bar, in eV": {"rev-vdW-DF2": [-4.74, -5.7, -5.88, -6.05], "r²SCAN+rVV10": [-4.87, -5.83, -6.01, -6.18], "optB88-vdW": [-4.88, -5.84, -6.02, -6.19], "RPBE": [-3.77, -4.73, -4.91, -5.08]}, "agreement": "The functionals agree on the sign at 300 °C, where they differ by up to 1.11 eV, or 19% of its mean size."}, "H2": "none"}, "decomposition_in_the_gas": {"method": "Single points in Gaussian bases in our DFT code, on PBE0-D3(BJ) structures, for the single steps that a search with the learned potential OrbMol-v2 found likeliest. Saddles have transition-state theory's rates, and bonds that break without one a ceiling, from rejoining at every collision. The rates are for 10 Pa of the vapour in 100 Pa of N2, and are forward ones alone, so less is lost where the products rejoin. Surfaces, chains and routes of several steps aren't counted, and can be far faster. Against 5 measured rates of silanes' and aluminium alkyls' eliminations at high pressure, the rates were off by a mean factor of 18.1 in ωB97M-V, 19.8 in PBE0-D3(BJ) and 86.0 in r²SCAN-D4. As free-energy barriers, in ωB97M-V, 8 differences between them of over 0.2 eV (0.68 on average) were 29% off, and 100% had the right sign. So ωB97M-V missed our pass mark (tenfold, with differences under 50% off and 85% right in sign). No transition metal's rate was checked, nor the slowing at low pressure. These rates aren't in the simulation.", "Rh(CH2CHCHCH2)Cp": {"fastest_at_400_°C": "Rh(CH2CHCHCH2)Cp → RhCp + CH2CHCHCH2", "doubts": ["Some of these results are doubtful; see the notes after them."], "log10 of a ceiling on the calculated channels' forward rate per second at 200, 300 and 400 °C": {"ωB97M-V": [-13.3, -7.4, -3.3], "PBE0-D3(BJ)": [-15.5, -9.2, -4.9], "r²SCAN-D4": [-17.8, -11.2, -6.5], "ωB97M(2)": [-20.0, -13.0, -8.1], "CCSD(T)": [-18.4, -11.7, -6.9]}, "notes_on_the_results": {"doubts": ["The fastest channel, Rh(CH2CHCHCH2)Cp → RhCp + CH2CHCHCH2, needs a change of spin, so its real rate may be lower by many powers of ten.", "ωB97M-V's energy of Rh(CH2CHCHCH2)Cp → RhCp + CH2CHCHCH2 is 47 kJ/mol below CCSD(T)'s 361 (both electronic), so the main value is unsure."]}}, "H2": {"fastest_at_400_°C": "H2 → 2 H", "log10 of a ceiling on the calculated channels' forward rate per second at 200, 300 and 400 °C": {"ωB97M-V": [-39.8, -31.6, -25.8], "PBE0-D3(BJ)": [-38.0, -30.1, -24.5], "r²SCAN-D4": [-39.4, -31.3, -25.6], "ωB97M(2)": [-39.8, -31.6, -25.8], "CCSD(T)": [-40.2, -31.9, -26.1]}}}}, "simulated_growth": {"about": "Simulated every 25 °C. Growth is the metal's atoms a nm² in the last cycle, and counts from 0.15. It's unlimited, as in chemical vapour deposition, if it's over 30 or if a dose of the precursor by itself still deposits over a quarter as much after 200 to 1,900 s of it, on the shared steps, which lack any traps or routes that this cycle's add. That deposit may then still be changing, by tenfold or more. What one reactant deposits otherwise is named at about that share, and etching is a net loss of the metal. Such rates assume an endless supply of gas. Self-limited growth needn't be saturated, since the cycle may clear the residues that stop a reactant by itself. A window is where growth is self-limited, the metal's share of the deposit is within 9 at.% of the film's, the precursor doesn't go on depositing with its residues, and no foreign solid is named. One is named only if it's favoured at the end of every dose (in unlimited growth, of the precursor's), among the elements and the incomplete set of compounds, nearly all binary, that were calculated. The face also has to hold over one atom a nm² of each of its foreign elements, even if only in whole ligands, so a solid may be favoured within a window too. Of several, the one that gains most for each of its atoms is named, though another may be more stable. All four functionals put every checked deposition from a halide, a carbonyl or RuO4 too far uphill, by about half of its enthalpy's mean size, so a lack of growth, or etching, may be false even where they agree.", "doubt": "As the precursor lands, a ligand already lets go of much of its hold on the metal, so its binding includes that, and its first barriers aren't those of the whole molecule. Whether a search finds such a form is partly chance, and can make similar precursors' binding differ by over 2 eV. The precursor's carbon has no sink in the model's main runs, so any that stays shuts the face, and limits the growth by assumption. A lack of deposition by the precursor alone, or a window's upper end, is therefore no sign that it's stable. In the other limit, if its carbon can also become graphite with no barrier, which may be too easy, the precursor alone first goes on depositing at 275 °C in rev-vdW-DF2. Only bare C atoms and chains become graphite, so any other fragments can jam the face, and delay that by over 100 K. Whether rev-vdW-DF2 has a window rests on which adsorbates are assumed to crowd each other.", "rev-vdW-DF2": {"outcomes": {"50 to 100 °C": "self-limited growth, with solid C favoured", "125 °C": "no growth of Rh", "150 °C": "no growth of Rh, with solid C favoured", "175 °C": "no growth of Rh", "200 °C": "self-limited growth", "225 to 275 °C": "self-limited growth, with solid C favoured", "300 to 650 °C": "self-limited growth"}, "°C": [100, 150, 200, 250, 300, 350, 400], "Rh in a cycle": [0.28, 0, 0.19, 1.1, 1.1, 1.1, 0.99], "Rh from the precursor alone, with no sink for its carbon": [0, 0, 0, 0, 0, 0, 0], "Rh from the precursor alone, if its residues can form solids, and its carbon graphite, with no barrier": [0, 0.022, 0.022, 0, 4.9, 4.5, 9.4], "still_changing_in_the_last_cycle": "100 to 175 °C", "earlier_cycles_that_did_grow_where_the_last_doesn't,_if_ten_or_more": {"125 °C": 40, "150 °C": 33, "175 °C": 25}, "C left in broken ligands by its first dose": [13, 17, 17, 16, 14, 14, 14]}, "r²SCAN+rVV10": {"outcomes": {"50 °C": "no growth of Rh", "75 to 100 °C": "self-limited growth", "125 °C": "no growth of Rh", "150 °C": "self-limited growth", "175 to 225 °C": "no growth of Rh", "250 to 650 °C": "self-limited growth"}, "°C": [100, 150, 200, 250, 300, 350, 400], "Rh in a cycle": [1.7, 0.33, 0, 0.22, 1.2, 1.4, 1.3], "Rh from the precursor alone, with no sink for its carbon": [0, 0, 0, 0, 0, 0, 0], "Rh from the precursor alone, if its residues can form solids, and its carbon graphite, with no barrier": [0, 0, 0, 0, 0, 3.8, 5.1], "still_changing_in_the_last_cycle": "175 °C", "earlier_cycles_that_did_grow_where_the_last_doesn't,_if_ten_or_more": {"175 °C": 57, "200 °C": 20, "225 °C": 18}, "C left in broken ligands by its first dose": [14, 17, 16, 16, 15, 14, 14], "at_50_°C_where_the_cycles_give_no_growth": {"left_on_each_nm2": {"H*": 14, "(Cp)*": 3.4, "CHCHCCHCH*": 0.054}, "most_limiting_step": "CpH* → CpH(g), in the dose and purge of Rh(CH2CHCHCH2)Cp. Its barrier on the bare face is 3.05 eV. Made ten times faster both ways, it raises the growth a few cycles later from 0.12 to 0.46, the most of 8 tried that pile up no residue. Over the last 20 of 200 more cycles the mean growth is 0.46 with that haste, and 0.12 without."}}, "optB88-vdW": {"outcomes": {"50 to 100 °C": "self-limited growth", "125 °C": "no growth of Rh", "150 to 650 °C": "self-limited growth, with solid C favoured"}, "°C": [100, 150, 200, 250, 300, 350, 400], "Rh in a cycle": [0.21, 0.42, 1.3, 1.4, 1.7, 1.5, 1.4], "Rh from the precursor alone, with no sink for its carbon": [0, 0, 0, 0, 0, 0, 0], "Rh from the precursor alone, if its residues can form solids, and its carbon graphite, with no barrier": [0, 0, 0.72, 3.0, 4.2, 4.9, 14], "still_changing_in_the_last_cycle": "150 °C", "earlier_cycles_that_did_grow_where_the_last_doesn't,_if_ten_or_more": {"125 °C": 26}, "C left in broken ligands by its first dose": [7.3, 17, 17, 16, 16, 15, 14]}, "RPBE": {"outcomes": {"50 °C": "no growth of Rh", "75 to 650 °C": "no growth of Rh, with solid C favoured"}, "°C": [100, 150, 200, 250, 300, 350, 400], "Rh in a cycle": [0.0075, 0.035, 0.03, 0.023, 0.017, 0.014, 0.013], "Rh from the precursor alone, with no sink for its carbon": [0.013, 0, 0, 0, 0, 0, 0], "Rh from the precursor alone, if its residues can form solids, and its carbon graphite, with no barrier": [0.007, 0.0064, 0.4, 1.1, 0.86, 0.62, 0.47], "earlier_cycles_that_did_grow_where_the_last_doesn't,_if_ten_or_more": {"50 °C": 10, "75 °C": 13}, "C left in broken ligands by its first dose": [9.1, 12, 11, 9.7, 7.9, 6.9, 6.8], "at_400_°C_where_the_cycles_give_no_growth": {"left_on_each_nm2": {"C*": 6.8}, "most_limiting_step": "CH3* + H* → CH4*, in the dose and purge of H2. Its barrier on the bare face is 0.46 eV. Made ten times faster both ways, it raises the growth a few cycles later from 0.013 to 0.069, the most of 37 tried that pile up no residue. Over the last 20 of 200 more cycles the mean growth is 0.069 with that haste, and 0.013 without."}}, "rev-vdW-DF2, if every adsorbate crowds every other": {"50 to 175 °C": "no growth of Rh, with solid C favoured", "200 to 450 °C": "self-limited growth, with solid C favoured", "475 to 650 °C": "self-limited growth"}}, "one_simulated_cycle": {"about": "Cycle 5 of rev-vdW-DF2's simulation at 350 °C, on each nm². Only the largest amounts are given.", "doses": [{"dose": "Rh(CH2CHCHCH2)Cp", "gases_given_off_less_taken_up": {"H2(g)": 2.7, "Rh(CH2CHCHCH2)Cp(g)": -1.1, "CH2CHCHCH2(g)": 0.61, "C2H2(g)": 0.082}, "left_after_its_purge": {"C*": 9.2, "CCHCHCHC*": 0.83}}, {"dose": "H2", "gases_given_off_less_taken_up": {"H2(g)": -9.7, "CH4(g)": 4.3, "C2H4(g)": 0.93, "CpH(g)": 0.17, "C2H2(g)": 0.0092}, "left_after_its_purge": {"C*": 6.3}}]}, "simulated_window_up_to_400_°C": {"rev-vdW-DF2": "200 and 300 to 400 °C", "r²SCAN+rVV10": "75 to 100, 150 and 250 to 400 °C", "optB88-vdW": "50 to 100 °C", "RPBE": "none", "agreement": "The functionals disagree on whether there is one.", "rev-vdW-DF2, if every adsorbate crowds every other": "none", "what the precursor's own deposition leaves of each window if its carbon can also become graphite with no barrier": {"rev-vdW-DF2": "200 °C", "r²SCAN+rVV10": "75 to 100, 150 and 250 to 325 °C", "optB88-vdW": "50 to 100 °C"}, "caveat": "Within rev-vdW-DF2's window, a long dose of the precursor by itself favours solid C. It might go on decomposing on that solid, which the model can't show, so a real window may end far lower.", "solids_within_a_cycle": "At 350 °C rev-vdW-DF2 favours solid C after Rh(CH2CHCHCH2)Cp, by 1.04 eV an atom. The model keeps such atoms on top, for another dose to remove, so a real film may be less pure, or that solid.", "self-limited growth, without the window's other conditions": {"rev-vdW-DF2": "50 to 100 and 200 to 400 °C", "r²SCAN+rVV10": "75 to 100, 150 and 250 to 400 °C", "optB88-vdW": "50 to 100 and 150 to 400 °C", "RPBE": "none"}}}